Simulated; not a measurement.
{"material": "amorphous As₁₈Sb₁₅Ge₁₁Se₅₆", "family": "infrared chalcogenide glasses", "design": {"base": "Se", "second": "Ge", "second_percent": 11, "third": "As", "third_percent": 18, "fourth": "Sb", "fourth_percent": 15}, "nominal_atomic_percent": {"As": 18.0, "Ge": 11.0, "Sb": 15.0, "Se": 56.0}, "method": "One cell of this glass, which learned potentials quenched from the melt and DFT then relaxed. One cell's values scatter about the glass's. The melts were cooled under a load, which was chosen to bring six trial glasses near their measured densities. So fast a quench leaves more disorder than a real glass has, and the composition may really crystallise or unmix. VASP then calculated the cells in r²SCAN+rVV10 at one k-point, without spin. A cell counts as relaxed if no force is over 0.15 eV/Å. A learned potential proposes how the ions follow a strain or a field, and directions in which it slides are pinned. That can leave one cell's modulus a fifth too high. The moduli are Voigt's averages, an upper bound. Neighbours are counted within 0.4 Å of the sum of their covalent radii but not across four-membered rings, and their means are over the atoms. The mean bond length averages each kind of bond's median. The formation energy is from the elements' crystals and molecules, whose runs had their own cutoff and k-meshes, with no correction. The electrons' responses are plain r²SCAN's. The spectrum is of independent electrons on a finer mesh, with the empty bands raised by HSE06's shift. Tauc's line is fitted where α is 100,000 to 400,000 per cm. The index is at 1550 nm, from that spectrum alone. The index leaves out the defects' absorption, below the Tauc gap or under 0.25 eV in r²SCAN. A nearly gapless cell's index can be a fifth from the others'.", "check_against_measurements": {"summary": "Against measurements on chalcogenide films and glasses, this method's mean error, and its root-mean-square error in a change, were: density 3% low and 4% (32 cases, and 1 with no value); Young's modulus 14% low and 20% (32 cases); index 7% high and 11% (18 cases); dielectric constant κ 4% high and 24% (8 cases, and 2 with no value); Tauc gap 22% low and 29% (27 cases). Over amorphous materials of all sorts, they were 1% high and 2% for 50 bond lengths, and 1% high and 13% for 53 coordination numbers. Between like materials the Tauc gap did no better than predicting no change. There were too few cases to judge dielectric constant κ. No formation energy or thermal conductivity was compared.", "properties": {"density": {"bar": "met", "least_change_taken_as_resolved": "10%"}, "Young's modulus": {"bar": "missed, with an error in a change of 20%, against a bar of 13% and 44% for predicting no change", "least_change_taken_as_resolved": "22%"}, "refractive index": {"bar": "missed, with an error in a change of 11%, against a bar of 3.5% and 22% for predicting no change", "least_change_taken_as_resolved": "13%"}, "mean bond length": {"bar": "missed, with an error in a change of 2.7% among films, against a bar of 2% and 22% for predicting no change", "least_change_taken_as_resolved": "4%"}, "mean coordination number": {"bar": "missed, with an error in a change of 13% (15% among films), against a bar of 10% and 69% for predicting no change", "least_change_taken_as_resolved": "17%"}}, "failed": {"Tauc gap, between like materials": "an error in a change of 29%, against a bar of 9% and 24% for predicting no change"}}, "atoms_in_the_cell": {"As": 17, "Ge": 11, "Sb": 15, "Se": 55}, "density_g_per_cm3": 4.676, "youngs_modulus_gpa": 17.274, "mean_coordination": 2.551, "mean_bond_length_angstrom": 2.493, "formation_energy_ev_per_atom": -0.138, "static_dielectric_constant": 14.34, "refractive_index": 2.938, "tauc_gap_ev": 1.503, "bulk_modulus_gpa": 13.285, "shear_modulus_gpa": 6.73, "electronic_dielectric_constant": 8.085, "hse06_gap_between_levels_at_gamma_ev": 1.432, "failures": [], "structure_from_the_learned_potential": {"cubic_cell_side_angstrom": 14.232, "positions_angstrom": {"As": [[13.347, 9.592, 6.07], [9.836, 8.68, 0.61], [11.707, 8.216, 8.901], [8.062, 4.029, 10.546], [10.067, 5.111, 1.657], [14.077, 8.728, 3.818], [8.247, 6.729, 13.144], [2.916, 8.662, 12.871], [2.181, 0.492, 7.736], [13.022, 13.274, 6.748], [3.33, 0.339, 0.549], [9.72, 3.806, 12.372], [2.229, 7.784, 9.391], [12.931, 7.592, 10.943], [10.466, 6.13, 12.186], [8.281, 4.541, 0.043], [9.504, 7.268, 9.615]], "Ge": [[11.164, 1.008, 2.867], [3.021, 7.957, 5.708], [3.166, 5.326, 14.02], [5.068, 5.71, 5.258], [7.826, 10.2, 8.155], [10.026, 2.12, 6.052], [3.514, 0.22, 9.804], [3.809, 12.7, 13.233], [12.376, 12.03, 0.676], [13.7, 9.122, 13.97], [4.87, 3.184, 2.18]], "Sb": [[13.369, 12.255, 10.556], [8.166, 10.433, 4.611], [11.426, 6.46, 5.511], [10.612, 0.227, 9.518], [7.814, 12.279, 1.533], [13.753, 2.887, 5.558], [4.314, 0.313, 3.899], [5.82, 13.089, 6.856], [12.06, 6.021, 0.107], [6.83, 2.709, 5.623], [10.944, 0.784, 13.298], [3.399, 4.1, 8.618], [1.133, 3.061, 11.371], [0.409, 2.886, 1.33], [5.634, 11.525, 10.613]], "Se": [[8.103, 10.777, 10.44], [2.947, 2.557, 3.401], [3.841, 2.152, 6.991], [5.896, 13.976, 9.399], [6.098, 13.065, 12.727], [5.535, 10.608, 7.589], [5.864, 5.169, 3.068], [8.237, 1.64, 7.56], [12.173, 3.136, 3.466], [13.56, 6.362, 4.003], [1.293, 1.117, 13.744], [2.225, 9.281, 7.481], [9.801, 11.734, 3.104], [0.198, 0.41, 5.286], [2.112, 5.429, 11.875], [4.136, 8.544, 10.731], [11.083, 11.894, 9.401], [11.931, 9.376, 12.164], [3.739, 2.364, 10.894], [9.483, 1.41, 1.254], [1.604, 5.258, 1.532], [9.613, 5.001, 8.907], [2.723, 5.548, 5.818], [6.123, 11.745, 3.575], [5.371, 8.038, 5.363], [4.682, 3.507, 14.074], [2.535, 12.757, 11.183], [6.872, 5.951, 11.325], [3.202, 12.859, 6.631], [10.293, 0.079, 4.881], [0.58, 9.138, 10.472], [12.976, 13.949, 2.015], [12.935, 3.614, 13.665], [8.999, 3.643, 4.571], [11.115, 9.002, 5.354], [6.22, 1.239, 2.309], [2.783, 13.11, 2.369], [10.569, 12.413, 13.469], [12.895, 6.543, 7.668], [12.912, 0.643, 10.705], [0.838, 3.803, 8.803], [8.945, 11.77, 6.74], [7.781, 9.928, 0.4], [13.274, 11.708, 4.928], [4.421, 7.322, 14.222], [11.891, 2.814, 7.349], [8.993, 0.484, 11.557], [0.238, 11.542, 14.027], [6.359, 4.849, 7.023], [11.955, 9.785, 1.57], [8.151, 7.939, 7.639], [3.787, 10.498, 14.2], [9.312, 7.265, 2.496], [2.223, 8.855, 3.703], [0.434, 12.313, 8.26]]}}, "structure_relaxed_by_dft": {"cubic_cell_side_angstrom": 14.305, "positions_angstrom": {"As": [[13.439, 9.78, 6.007], [9.613, 8.532, 0.644], [11.762, 8.374, 8.887], [8.22, 4.008, 10.332], [10.142, 4.845, 1.427], [14.13, 8.93, 3.729], [8.261, 6.526, 13.094], [2.863, 8.742, 12.892], [2.367, 0.496, 7.743], [13.187, 13.507, 6.744], [3.303, 0.313, 0.514], [9.965, 3.76, 12.082], [2.109, 7.884, 9.416], [12.936, 7.718, 10.946], [10.549, 6.165, 12.118], [8.447, 4.233, 14.013], [9.569, 7.382, 9.61]], "Ge": [[11.496, 1.26, 2.915], [2.992, 8.039, 5.709], [3.072, 5.381, 14.068], [5.049, 5.756, 5.325], [7.776, 10.231, 8.245], [10.186, 2.285, 6.048], [3.693, 0.14, 9.826], [3.818, 12.719, 13.318], [12.331, 11.743, 1.575], [13.564, 9.184, 13.999], [4.791, 3.209, 2.196]], "Sb": [[13.415, 12.547, 10.561], [8.035, 10.466, 4.527], [11.495, 6.678, 5.506], [10.566, 0.476, 9.815], [8.371, 12.318, 1.308], [13.949, 3.084, 5.606], [4.27, 0.322, 3.901], [5.935, 12.933, 6.603], [12.168, 5.886, 14.286], [6.93, 2.775, 5.569], [11.178, 0.322, 13.697], [3.502, 4.025, 8.78], [1.205, 3.02, 11.435], [0.291, 2.746, 1.258], [5.772, 11.652, 10.746]], "Se": [[8.218, 10.799, 10.515], [2.842, 2.553, 3.354], [4.052, 2.159, 7.072], [6.029, 14.006, 9.51], [6.138, 13.08, 12.979], [5.463, 10.643, 7.802], [5.873, 5.116, 3.164], [8.385, 1.69, 7.485], [12.379, 3.464, 3.476], [13.593, 6.583, 3.945], [1.266, 0.998, 13.718], [2.137, 9.338, 7.475], [9.882, 11.853, 3.364], [0.329, 0.6, 5.322], [2.169, 5.419, 11.844], [4.037, 8.642, 10.723], [11.137, 12.271, 9.362], [11.858, 9.478, 12.15], [3.809, 2.298, 10.978], [9.699, 1.32, 1.32], [1.464, 5.306, 1.425], [9.769, 5.141, 8.805], [2.713, 5.64, 5.863], [5.839, 11.832, 4.104], [5.359, 8.09, 5.4], [4.689, 3.64, 14.178], [2.62, 12.787, 11.208], [6.939, 5.842, 11.196], [3.212, 12.938, 6.489], [10.628, 0.272, 4.897], [0.509, 9.282, 10.526], [13.22, 0.145, 1.849], [12.918, 3.438, 13.588], [9.1, 3.772, 4.562], [11.126, 9.214, 5.49], [6.149, 1.27, 2.26], [2.78, 13.152, 2.344], [10.473, 12.047, 14.012], [12.991, 6.714, 7.666], [12.975, 0.849, 10.743], [0.945, 3.677, 8.833], [8.809, 11.797, 6.767], [7.6, 9.81, 1.311], [13.508, 11.927, 4.93], [4.372, 7.361, 14.189], [12.031, 3.045, 7.339], [9.13, 0.494, 11.991], [14.177, 11.549, 14.297], [6.399, 4.871, 7.038], [11.751, 9.096, 1.641], [8.186, 7.994, 7.666], [3.732, 10.528, 14.296], [9.156, 6.849, 2.334], [2.22, 8.995, 3.705], [0.46, 12.477, 8.305]]}}, "run_times": ["melt and quench on a learned NEP in LAMMPS, and an anneal on PET-MAD-S 1.6, 6 runs (98 to 102 atoms): 948 to 1,202 s each on 4 vCPUs (AMD EPYC).", "r²SCAN+rVV10 relaxation in VASP, 6 runs (98 to 102 atoms): 335 to 2,470 s each on 16 vCPUs (AMD EPYC, Intel Xeon).", "r²SCAN response to a field in VASP, 4 runs (98 to 102 atoms): 2,001 to 2,512 s each on 16 vCPUs (AMD EPYC).", "r²SCAN+rVV10 force constants in VASP, 4 runs (98 to 102 atoms): 489 to 1,358 s each on 16 vCPUs (AMD EPYC).", "r²SCAN+rVV10 elastic constants in VASP, 6 runs (98 to 102 atoms): 883 to 1,161 s each on 16 vCPUs (AMD EPYC).", "HSE06 levels in VASP, 4 runs (98 to 102 atoms): 138 to 242 s each on 16 vCPUs (AMD EPYC, Intel Xeon).", "r²SCAN optical spectrum in VASP, 4 runs (98 to 102 atoms): 357 to 768 s each on 16 vCPUs (AMD EPYC, Intel Xeon)."]}